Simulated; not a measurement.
{"formula": "BAs", "space_group": "F-43m", "property": "a dopant's or impurity's charge states, levels and formation energy", "of": {"defect": "Er on B's site"}, "series": ["Guests on B's site in BAs (F-43m)", "Er on B's site in different crystals"], "results": {"r²SCAN": {"method": {"name": "r²SCAN supercell at one k-point, searched from several starting structures in PBEsol, corrected for its size, and set against HSE06's band edges, with the energies of the states that are stable or nearly so from a larger supercell of 128 atoms at four k-points, with the 4f electrons of Er held in the core, as many as Er³⁺ has", "program": "VASP 6.6.1 for the supercells and the alignment of the band edges, and our DFT code for the host's permittivities, gap in HSE06 and competing phases, with our own scripts for the search, the relaxations and the size correction", "known_error": "As it's run here, against 16 measured levels of s and p elements on a site (12 in Si or Ge), this method was 0.09 eV off on average, or 7% of the gap (34% at worst), where guessing mid-gap is 31% off. That passed our mark. It gave no value for 2 more. The tests of the method as it's run here weren't blind: the calculation, and our rules for which values count, were refined after results on those cases had been seen, though nothing was fitted to them. Any level at which the 4f shell of Er gains or loses an electron is missing, and so is any charge that needs one. Formation energies were checked only for 8 interstitial 3d metals in Si, and were 0.43 eV (16%) from measured ones on average, and mostly too low.", "formation_energies": "They are VASP's, all lowered by 0.03 eV, which is our DFT code's difference from it on single points at a charge of 0, each with its own elements. That is because VASP's PAW files here are lighter."}, "values": {"host_band_gap_in_HSE06_eV": 1.83, "stable_charges": [0], "further_charges_may_be_stable": true, "transition_levels": [], "formation_energy_with_fermi_level_at_valence_band_top_eV": {"0": 6.84}, "formation_energy_with_fermi_level_in_mid_gap_eV": 6.84, "growth_for_these_energies": {"favours_the_defect": "most", "chemical_potentials_from_elements_at_0_K_eV": {"Er": -3.52, "B": -0.24}, "in_equilibrium_with": ["the phases into which the crystal would decompose, in its place", "elemental As", "solid B₆As from the Materials Project", "solid ErAs from the Materials Project"]}}, "bader_charges": {"method": "Bader's partition of r²SCAN's density in our DFT code, on VASP's structures and spins, in units of e. They are usually much smaller than formal charges.", "by_the_cell's_charge": {"0": {"guest": 1.41, "atom_that_it_replaces": 0.21, "nearest_neighbours": [{"element": "B", "count": 3, "mean_charge": 0.06, "in_the_perfect_crystal": 0.21}, {"element": "As", "count": 4, "mean_charge": -0.51, "in_the_perfect_crystal": -0.21}]}}}, "second_code": {"method": "Our DFT code repeated the stable states in r²SCAN as single points on VASP's structures and spins, with its own PAW files and its own energies of the elements. It then searched each for a lower electronic state, with the spin free and the atoms held. The structures, the band edges, any change in a larger supercell and any hydrogen-like estimate are taken from the first calculation, so those aren't checked. For a localised carrier only the closed shell at its structure was repeated, since its energy is taken from that.", "formation_energy_from_the_elements_in_mid_gap": {"VASP_eV": 3.59, "dft_eV": 3.56, "difference_as_percent": -0.9}, "search_by_charge": {"0": "It found no state more than 0.05 eV lower."}}}, "HSE06": {"method": {"name": "HSE06 supercell at one k-point, with the atoms relaxed from where r²SCAN left them after a search in PBEsol, and corrected for its size, with r²SCAN's changes of energy in a larger supercell of 128 atoms at four k-points, with the 4f electrons of Er held in the core, as many as Er³⁺ has", "program": "Our DFT code, after the semilocal runs in VASP 6.6.1, with our own scripts for the search, the relaxations and the size correction", "known_error": "As it's run here, against 18 measured levels of s and p elements on a site (13 in Si or Ge), this method was 0.08 eV off on average, or 9% of the gap (36% at worst), and mostly too high, where guessing mid-gap is 32% off. That passed our mark. The tests of the method as it's run here weren't blind: the calculation, and our rules for which values count, were refined after results on those cases had been seen, though nothing was fitted to them. Any level at which the 4f shell of Er gains or loses an electron is missing, and so is any charge that needs one."}, "values": {"stable_charges": null, "transition_levels": null}}, "DD-RSH-CAM": {"method": {"name": "DD-RSH-CAM supercell at one k-point, with the atoms relaxed from where r²SCAN left them after a search in PBEsol, and corrected for its size, with r²SCAN's changes of energy in a larger supercell of 128 atoms at four k-points, with the 4f electrons of Er held in the core, as many as Er³⁺ has", "program": "Our DFT code, after the semilocal runs in VASP 6.6.1, with our own scripts for the search, the relaxations and the size correction", "known_error": "As it's run here, against 16 measured levels of s and p elements on a site (13 in Si or Ge), this method was 0.10 eV off on average, or 10% of the gap (42% at worst), and mostly too high, where guessing mid-gap is 31% off. That passed our mark. It gave no value for 2 more. The tests of the method as it's run here weren't blind: the calculation, and our rules for which values count, were refined after results on those cases had been seen, though nothing was fitted to them. Any level at which the 4f shell of Er gains or loses an electron is missing, and so is any charge that needs one."}, "values": {"stable_charges": null, "transition_levels": null}}}, "agreement": "This defect has settled charges or levels only in r²SCAN, so no other functional confirms them.", "formation_energy_from_the_elements_in_mid_gap": {"about": "The guest comes from its element at 0 K, and any atom that it replaces returns to its own, so no compound limits their chemical potentials. The Fermi level is in the middle of HSE06's gap, and each method has its own lowest charge there. The elements have r²SCAN's structures and magnetic orders in each method, but for weak moments and moves worth under 0.05 eV, and any change that r²SCAN found in a larger supercell is added in each. Unless it's noted otherwise, the r²SCAN and rev-vdW-DF2 values are VASP's, shifted by our DFT code's difference from it on single points in r²SCAN. The HSE06 value comes from the same code and supercells as its levels, with no dispersion forces. The rev-vdW-DF2 value comes from single points in VASP on r²SCAN's structures and spins, at each charge within 0.5 eV of the lowest in r²SCAN. HSE06's and rev-vdW-DF2's formation energies haven't been checked against measurements. The 4f electrons of Er are held in the core, in the metal too, which may move all these values alike by some tenths of an eV.", "r²SCAN": {"program": "VASP, shifted towards our DFT code", "charge": 0, "energy_eV": 3.56}, "HSE06": {"no_value": "It isn't settled in this method."}, "rev-vdW-DF2": {"program": "VASP, shifted towards our DFT code", "charge": 0, "energy_eV": 3.58}, "agreement": {"on_the_sign": "they agree", "spread_eV": 0.02, "spread_as_percent_of_the_mean_size": 1}}, "explaining_quantities": {"about": "These are for the first supercell, and the charges that came out stable, except those whose energy is only an estimate. Each functional relaxes from the last one's structure, and stops once it's predicted to gain under 8 meV more (16 in r²SCAN, after its first step), so distances may be a few hundredths of an Å off its own minimum, or still the last one's. One k-point can split bonds that should be equal, by as much as 6% for a soft centre in a narrow gap, and so a splitting of that size doesn't show a real distortion. A guest's move off its site may be false too. Orbitals are Kohn–Sham ones at the supercell's one k-point, which misses the band edges, and count from that functional's own valence-band top with no correction for the cell's charge, so they aren't transition levels. The nearest atoms needn't all be bonded.", "host_band_edges_on_r²SCAN's_structure_with_the_mean_potentials_aligned": {"r²SCAN": {"valence_band_top_eV": 0.0, "conduction_band_bottom_eV": 1.37}, "HSE06": {"valence_band_top_eV": -0.3, "conduction_band_bottom_eV": 1.52}}, "host_static_permittivity_in_r²SCAN_principal_values": [9.4, 9.4, 9.4], "r²SCAN": {"moments_and_shares": "within VASP's atomic spheres", "nearest_atoms_of_the_replaced_atom_Å": {"As": [2.07, 2.07, 2.08, 2.08]}, "by_charge": {"+1": {"is_settled": false, "nearest_atoms_Å": {"As": [2.47, 2.48, 2.51, 2.83, 3.04], "B": [2.71, 2.71, 2.92]}, "guest_off_its_site_Å": 0.95, "largest_move_of_a_host_atom_Å": 0.66, "percent_of_the_trapped_carrier_on_the_guest": 27}, "0": {"nearest_atoms_Å": {"As": [2.43, 2.43, 2.44, 2.93], "B": [2.66, 2.66, 2.7]}, "guest_off_its_site_Å": 1.08, "largest_move_of_a_host_atom_Å": 0.48, "the_cell's_moment_μB": 0, "highest_filled_orbital": {"eV": 0.22, "percent_on_the_guest": 26}, "lowest_empty_orbital": {"eV": 1.89, "percent_on_the_guest": 10}}}}, "HSE06": {"moments_and_shares": "Hirshfeld's and Voronoi's, in our DFT code", "nearest_atoms_of_the_replaced_atom_Å": {"As": [2.07, 2.07, 2.08, 2.08]}, "by_charge": {"0": {"is_settled": false, "nearest_atoms_Å": {"As": [2.44, 2.44, 2.46, 2.92], "B": [2.66, 2.66, 2.71]}, "guest_off_its_site_Å": 1.08, "largest_move_of_a_host_atom_Å": 0.49, "the_cell's_moment_μB": 0, "highest_filled_orbital": {"eV": 0.22, "percent_on_the_guest": 12}, "lowest_empty_orbital": {"eV": 2.38, "percent_on_the_guest": 4}}}}, "DD-RSH-CAM": {"moments_and_shares": "Hirshfeld's and Voronoi's, in our DFT code", "nearest_atoms_of_the_replaced_atom_Å": {"As": [2.07, 2.07, 2.08, 2.08]}, "by_charge": {"0": {"is_settled": false, "nearest_atoms_Å": {"As": [2.45, 2.45, 2.46, 2.92], "B": [2.66, 2.66, 2.71]}, "guest_off_its_site_Å": 1.08, "largest_move_of_a_host_atom_Å": 0.5, "the_cell's_moment_μB": 0, "highest_filled_orbital": {"eV": 0.23, "percent_on_the_guest": 12}, "lowest_empty_orbital": {"eV": 2.34, "percent_on_the_guest": 3}}}}}, "structure": {"host": {"relaxed_in": "r²SCAN", "relaxed_by": "our DFT code", "cell": {"a": 4.784}, "sites": [["B", "4a", 0, 0, 0], ["As", "4c", 0.25, 0.25, 0.25]], "starting_structure": "a measured one from the Crystallography Open Database"}, "defect_in_r²SCAN": {"supercell_vectors_Å": [[-7.177, 0.0, 7.177], [0.0, 7.177, 7.177], [-7.177, 7.177, 0.0]], "the_16_nearest_atoms_from_the_guest_by_charge_Å": {"+1, not settled": [["As", 2.06, 1.15, 0.73], ["As", -1.16, -2.06, 0.73], ["As", -0.89, 0.88, -2.18], ["B", -2.05, -0.45, 1.71], ["B", 0.46, 2.06, 1.7], ["As", 1.52, -1.52, -1.83], ["B", -1.99, 1.99, -0.8], ["As", -0.76, 0.76, 2.85], ["As", -3.18, 0.76, 0.42], ["As", -0.76, 3.18, 0.42], ["B", 2.88, -0.44, 1.67], ["B", 0.44, -2.88, 1.67], ["As", 1.6, -1.6, 2.81], ["B", -2.05, -2.86, -0.86], ["B", 2.86, 2.05, -0.86], ["B", 0.43, 2.0, -3.19]], "0": [["As", 2.17, 0.79, 0.75], ["As", -0.8, -2.16, 0.76], ["As", -0.77, 0.78, -2.18], ["B", -1.84, -0.66, 1.8], ["B", 0.67, 1.85, 1.79], ["B", -1.83, 1.85, -0.74], ["As", 1.68, -1.66, -1.74], ["As", -0.56, 0.58, 2.95], ["As", -2.99, 0.58, 0.52], ["As", -0.57, 3.0, 0.51], ["B", 0.65, -3.07, 1.8], ["B", 3.08, -0.64, 1.81], ["B", -1.83, -3.06, -0.69], ["B", 3.07, 1.85, -0.69], ["B", -1.83, -0.62, -3.11], ["B", 0.63, 1.84, -3.11]]}}}, "notes": {"on all the methods": ["Charges from +2 to −2 were calculated, in a supercell of 54 atoms whose images lie 10.1 Å apart. There, at one mean-value k-point, away from Γ, VASP relaxed 59 defect structures with PBEsol, and then, with r²SCAN, the best at each charge that the defect held. A relaxation stops, often at its first step in the second functional, once it is predicted to gain under 4 meV more in the first or 8 meV in the second (16 after its first step), and that gain is counted. One that runs out of steps may have up to 50 meV left. The size correction (after Kumagai and Oba) uses a static permittivity of 9.4. Of the structures in PBEsol, 36 began from random distortions, at charges of +2, +1 and 0. Where PBEsol left other forms near the best there, the lowest few were relaxed in r²SCAN too. Last, three in PBEsol began from the best structure of a nearby charge. That stage, with its finds carried to nearby charges, lowered the first supercell's own state by 0.28 eV at 0.", "An electron that might trap itself beside it wasn't sought.", "At a charge of +2 the larger supercell changed the energy by far more than is usual, so the two cells may have relaxed to different structures, and the energies and levels there are less sure.", "Every value leaves out spin–orbit coupling, which in r²SCAN narrows the host's gap by 0.07 eV (5%).", "The host was relaxed with its symmetry kept. On a coarser k-mesh that both codes took, VASP's gap with the supercell's PAW files differs from our DFT code's in HSE06 by +0.004 eV (+0.2%), and in DD-RSH-CAM by +0.047 eV (+2.6%). The conduction-band bottom is set by our DFT code's gap, so depths below it from VASP's cells would change by as much against VASP's own.", "DD-RSH-CAM's share of exact exchange comes from the electronic permittivity in r²SCAN, and wasn't made self-consistent. Fitted to the screening in the random-phase approximation on r²SCAN's bands, its inverse range is 1.37 Å⁻¹.", "The search can still miss a lower structure. In 91 settled defects of a random sample, twelve further random starting structures at each charge that they held lowered the least energy at some Fermi level by over 0.1 eV in 11, in r²SCAN's first supercell. The median of those falls was 0.4 eV (17% of the gap), and the largest 1.9 eV. Counting unstable charges too, 27 of 424 states fell by over 0.1 eV. This record's values include no such further random structures.", "At a charge of 0, the stage with random starts replaced the search's earlier state, for a gain of under 0.5 eV. That earlier state didn't go on to any larger supercell or hybrid, where it could be the lower. ", "To scale any error here, 0.1 eV is 5.5% of this crystal's gap in HSE06. The tests and other runs of ours that the methods' notes cite mostly used earlier builds of the programs."], "on r²SCAN": ["Aligned by the mean electrostatic potential, HSE06's valence-band top lies 0.30 eV below r²SCAN's, and its conduction-band bottom 0.15 eV above r²SCAN's, whose gap is 1.37 eV with the supercell's settings. Unless it is said below, a deep level stays put while those edges move, so its depth changes by that edge's shift.", "With r²SCAN, VASP also relaxed the states that are stable or nearly so in a larger supercell, of 128 atoms whose images lie 13.5 Å apart, and corrected them likewise. That changed their energies by +1.00 eV at +2 and −0.22 eV at 0. In that cell they and the perfect crystal were last relaxed with four k-points in place of one, which by itself changed their energies by up to 0.17 eV. One more state was run in that cell, but at a charge of +1 in a form that isn't r²SCAN's stable one, a carrier that was held in the first cell didn't stay localised there by our test, which can be too strict, so its energy is less sure. One more state was run in that cell, but at a charge of +1, a carrier that was held in the first cell didn't stay localised there by our test, which can be too strict, so its energy is less sure. In the larger cell the trapped hole kept 20% of its orbital on its leading atom, against 27% in the first. So it isn't settled that the hole traps itself, and its trapped structure may come from the first cell's small size. The results include those changes, while the structures and the relaxation that follows a capture are the first cell's. Any other charge takes the change of the nearest one that was repeated. Counting from the valence-band top, the first cell alone gave (+2/+1) at 0.32 eV; (+1/0) at 0.57 eV. Not all of that is settled. A still larger cell might move the formation energy by up to as much again, either way.", "At a charge of 0, it has 4 As at 2.43 to 2.93 Å and 3 B at 2.66 to 2.70 Å, where B had 4 As at 2.07 Å, and lies 1.1 Å off the site. At a charge of +1 the defect has the localised hole. 27% of its orbital is on one Er, with 26% in all on two As nearby. The Er's 7 bonds to As, of 2.43 to 3.10 Å, change by between −0.11 and +0.21 Å. The Er moves 0.27 Å relative to those neighbours.", "These energies put the crystal 23 meV per atom above its competing phases of other formulas, which is within the functional's error, so it is taken as level with them, which narrows the chemical potentials' range or fixes them.", "The following capture's numbers are only for information, and aren't settled, since the energy of one of its two charges isn't. At a charge of +1 the defect can capture an electron from the conduction-band bottom, which frees 1.33 eV. The atoms then move, by 4.7 amu^½ Å in mass-weighted distance, and give 0.25 eV to phonons, so the emission peaks at 1.08 eV. By the forces that set off that motion, the phonons' mean energy is 32 meV, and so the Huang–Rhys factor is 7.9. That makes the band 0.21 eV wide at half its height in the cold, and 0.29 eV at 300 K. The two states' parabolas cross 1.1 eV up, which is the classical barrier to capture without light. Any error in HSE06's gap passes into these energies.", "The 4f electrons of Er are held in the core, so any band edge, level or trapping that they would bring is left out.", "At a charge of +1 the hole was trapped only in the first supercell, so it may be shallow, and that charge's energy and levels aren't settled. Whether a charge more positive than 0 is stable isn't known, since that turns on an energy that this method can't give.", "These numbers aren't settled, and are only for information. With the Fermi level at the valence-band top, the formation energy came out at 7.17 eV at a charge of +2 and 6.34 eV at +1. A localised carrier's energy is from an orbital of the distorted cell without it, and moves with its band edge from r²SCAN to HSE06. Counted from the valence-band top, the runs put the level (+1/0) at 0.49 eV.", "With the Fermi level at the valence-band top, the formation energy is 12.05 eV at a charge of −2. By these runs that charge is never stable, and in a larger cell the defect may not keep it.", "The supercell's shape and volume were held, and the strain around this Er reaches its images, so the formation energies may be too high or too low.", "The chemical potentials rest on energies at 0 K in r²SCAN, by our DFT code, of the elements, the host and any competing phases, each relaxed within its symmetry and searched for lower magnetic states in small cells. Those phases were picked from lists of known and predicted crystals by earlier calculations and learned potentials' estimates, so one may have been missed. Unmeasured cells that seem to be only the host with a little of the guest weren't counted.", "In our DFT code's runs too the 4f electrons of Er were held in the core, which can put a potential that is counted from the metal some tenths of an eV off.", "Only the nearest neighbours are listed, so longer bonds may be left out."], "on HSE06": ["Our DFT code then relaxed the perfect cell and five of the defect's structures in HSE06, on the same lattice. The perfect cell's atoms hardly moved. The valence-band top is the perfect cell's highest level, moved by HSE06's step from its k-point to the true top, and the gap of 1.8 eV is HSE06's by our DFT code.", "At each structure's end our DFT code searched for a lower electronic state, with the net spin free. The atoms were held in that search, so it can miss a state that is lower only once they have moved. For the states that count it found none more than 0.03 eV lower.", "With r²SCAN, VASP also relaxed the states that are stable or nearly so in a larger supercell, of 128 atoms whose images lie 13.5 Å apart, and corrected them likewise. That changed their energies by +1.00 eV at +2 and −0.22 eV at 0. In that cell they and the perfect crystal were last relaxed with four k-points in place of one, which by itself changed their energies by up to 0.17 eV. One more state was run in that cell, but at a charge of +1 in a form that isn't r²SCAN's stable one, a carrier that was held in the first cell didn't stay localised there by our test, which can be too strict, so its energy is less sure. One more state was run in that cell, but at a charge of +1, a carrier that was held in the first cell didn't stay localised there by our test, which can be too strict, so its energy is less sure. HSE06 wasn't run in that cell, and its energies at those charges are given the same changes. Any other charge takes the change of the nearest one that was repeated.", "Its levels in HSE06 aren't settled, since the study in r²SCAN, with self-interaction taken out, traps a hole on it, and the hybrid binds it less than that study does, and by under 0.6 eV if at all, starting from a structure from that study.", "Counting from the valence-band top, the study from r²SCAN's energies, in the same gap, has (+1/0) at 0.49 eV. That study's energy at a charge of +1 isn't plain r²SCAN's, whose self-interaction tends to spread a carrier. The trapped hole's energy is taken from its orbital, as calculated in the same structure without that carrier. Not all of that study's levels are settled.", "These further numbers aren't settled. By HSE06's own states, at +2, +1, 0 and −2, (+1/0) lies 0.08 eV inside the valence band, and the charge is 0 throughout the gap."], "on DD-RSH-CAM": ["Our DFT code then relaxed the perfect cell and five of the defect's structures in DD-RSH-CAM, on the same lattice. The perfect cell's atoms hardly moved. The valence-band top is the perfect cell's highest level, moved by DD-RSH-CAM's step from its k-point to the true top, and the gap of 1.8 eV is DD-RSH-CAM's by our DFT code. DD-RSH-CAM's share of exact exchange falls from 100% at short range to 11% at long range, which is the inverse of the crystal's electronic permittivity, and is half way between at 0.3 Å.", "At each structure's end our DFT code searched for a lower electronic state, with the net spin free. The atoms were held in that search, so it can miss a state that is lower only once they have moved. For the states that count it found none more than 0.03 eV lower.", "With r²SCAN, VASP also relaxed the states that are stable or nearly so in a larger supercell, of 128 atoms whose images lie 13.5 Å apart, and corrected them likewise. That changed their energies by +1.00 eV at +2 and −0.22 eV at 0. In that cell they and the perfect crystal were last relaxed with four k-points in place of one, which by itself changed their energies by up to 0.17 eV. One more state was run in that cell, but at a charge of +1 in a form that isn't r²SCAN's stable one, a carrier that was held in the first cell didn't stay localised there by our test, which can be too strict, so its energy is less sure. One more state was run in that cell, but at a charge of +1, a carrier that was held in the first cell didn't stay localised there by our test, which can be too strict, so its energy is less sure. DD-RSH-CAM wasn't run in that cell, and its energies at those charges are given the same changes. Any other charge takes the change of the nearest one that was repeated.", "Its levels in DD-RSH-CAM aren't settled, since the study in r²SCAN, with self-interaction taken out, traps a hole on it, and the hybrid binds it less than that study does, and by under 0.6 eV if at all, starting from a structure from that study.", "Counting from the valence-band top, the study from r²SCAN's energies, in HSE06's gap of 1.8 eV, has (+1/0) at 0.49 eV. That puts (+1/0) 1.33 eV below HSE06's conduction-band bottom. That study's energy at a charge of +1 isn't plain r²SCAN's, whose self-interaction tends to spread a carrier. The trapped hole's energy is taken from its orbital, as calculated in the same structure without that carrier. Not all of that study's levels are settled.", "These further numbers aren't settled. By DD-RSH-CAM's own states, at +2, +1, 0 and −2, (+1/0) lies 0.01 eV above the valence-band top."]}, "run_times": ["HSE06 single point, with a search for lower states, in our DFT code (54 atoms): 340 s on 8 vCPUs (Intel Xeon).", "HSE06 relaxation, with a search for lower states, in our DFT code, 6 runs (54 atoms): 78 to 831 s each on 8 vCPUs (AMD EPYC, Intel Xeon).", "HSE06 band edges of the host in our DFT code (2 atoms): 5 s on 16 vCPUs (AMD EPYC).", "DD-RSH-CAM single point, with a search for lower states, in our DFT code (54 atoms): 287 s on 8 vCPUs (AMD EPYC).", "DD-RSH-CAM relaxation, with a search for lower states, in our DFT code, 6 runs (54 atoms): 208 to 938 s each on 8 vCPUs (AMD EPYC, Intel Xeon).", "DD-RSH-CAM band edges of the host in our DFT code (2 atoms): 6 s on 16 vCPUs (AMD EPYC).", "r²SCAN single point, with a search for lower states, in our DFT code, 3 runs (54 atoms): 29 to 105 s each on 8 vCPUs (AMD EPYC, Intel Xeon).", "r²SCAN single point of a reference in our DFT code, 2 runs (2 to 12 atoms): 3 to 5 s each on 8 vCPUs (AMD EPYC)."]}